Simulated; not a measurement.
{"formula": "MoRhP", "space_group": "P-62m", "property": "orbital make-up of the electronic states", "method": {"name": "r²SCAN, with Löwdin's projections of the states", "program": "our DFT code", "known_error": "In our tests on 61 crystals, our DFT code and VASP agreed within 0.05 eV on a centre and 1 point on a share nine times in ten, but another choice of orbitals often changes a share by 10 to 60% of itself, and typically moves a centre by 0.1 eV, or by 0.3 for an early metal's d and 0.7 for a metal's p."}, "notes": ["Our DFT code projects the states on free atoms' orbitals, made orthogonal by Löwdin's method, and our own script averages over energy, so counts and shares are approximate.", "A shell's centre is the mean energy of the middle 80% of its filled states, over all its element's atoms, and its marks are the means around their 10% and 90% points. Its count includes its share of the bonds, so a formally empty shell has one too.", "Energies are from the Fermi level, and states are counted down to −12 eV, or −17 for Mo 4d and P 3p. A shell may have gaps between its marks, so its centre is a mean and needn't be a level. Weight in a distant band can pull a mark far out, and the centre too.", "Densities of states are of both spins, and are converged to about 5%, except beside narrow peaks and in dips. Those at the Fermi level are averaged over about 0.1 eV, so beside a steep edge they take in its tail.", "The rest of the states lies in shells that aren't named, such as most elements' outer s, or in no orbital, as between the atoms. Most metals' empty p shells aren't projected on, so their neighbours' counts and shares take in part of that weight."], "caution": "The crystal's structure or ground state is in some doubt; see the notes after the results.", "values": {"filled_shells": {"Mo 4d": {"electrons_per_atom": 5.4, "centre_eV": -2.7, "lower_mark_eV": -6.9, "upper_mark_eV": -0.5}, "Rh 4d": {"electrons_per_atom": 8.1, "centre_eV": -3.8, "lower_mark_eV": -6.5, "upper_mark_eV": -1.4}, "P 3p": {"electrons_per_atom": 3.4, "centre_eV": -5.63, "lower_mark_eV": -7.4, "upper_mark_eV": -2.2}}, "states_at_the_fermi_level_per_eV_per_atom": 0.37, "mean_states_per_eV_per_atom_in_ranges_from_the_fermi_level": {"−1.5 to 0 eV": 0.65, "−0.3 to 0 eV": 0.42, "0 to 0.3 eV": 0.39, "0 to 1.5 eV": 0.59}, "shares_at_the_fermi_level_percent": {"Mo 4d": 57, "Rh 4d": 36, "P 3p": 4, "the rest": 4}, "states_at_the_fermi_level_per_eV_per_atom_of_its_element": {"Mo 4d": 0.64, "Rh 4d": 0.4, "P 3p": 0.04}}, "structure": {"cell": {"a": 6.017, "c": 3.903}, "sites": [["Mo", "3f", 0.3997, 0, 0], ["Rh", "3g", 0.7354, 0, 0.5], ["P", "1a", 0, 0, 0], ["P", "2d", "1/3", "2/3", 0.5]], "relaxed_in": "r²SCAN", "starting_structure": "a calculated one from the Alexandria database"}, "ground_state": {"method": "r²SCAN", "program": "our DFT code", "energy_above_hull_meV_per_atom": 37, "magnetic_order": "none"}, "notes_on_the_results": {"notes": ["Within 1.5 eV of the Fermi level the density of states, per eV and atom and averaged over about 0.1 eV, is highest (1.43) at −0.85 eV. It stays above half of that from −1.03 to −0.48 eV. Within 1.5 eV of the Fermi level it is lowest (0.26) at −1.20 eV.", "The remaining notes are on the crystal's structure and ground state.", "Another structure of this formula, one from the Materials Project in space group Pnma, lies 21 meV per atom below the crystal."]}, "run_times": {"this_property": ["Our DFT code, r²SCAN single point with density of states (9 atoms, 441 k-points, 2,873-point k-mesh for the density of states): 24 s on 16 vCPUs (Intel Xeon)."]}}